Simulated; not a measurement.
{"formula": "Ho2Ni2Al", "space_group": "Immm", "property": "electric field gradients and quadrupole couplings", "method": {"name": "r²SCAN", "program": "our DFT code", "known_error": "In our tests on 74 crystals, 83 quadrupole couplings of various elements lay typically 10% from the measured ones, and within 25% four times in five, though small ones can be far off."}, "notes": ["The gradients are for atoms at rest. Vzz is the tensor's principal value of largest size. A coupling is the size of eQVzz/h, for the isotope's tabulated quadrupole moment Q (Stone, IAEA, INDC(NDS)-0833, 2021).", "The gradient at Ni is less sure than the known error says. In our repeats of gradients over 0.3 × 10²¹ V/m² that passed our other checks, our DFT code's and VASP's sizes differed by over a quarter at 17 of 48 sites of Ni and 12 of 44 of Ir, against 4% of all others.", "In our tests on five metals of lanthanides with 4f in the core, each relaxed in both codes, our DFT code's and VASP's gradients at atoms other than the lanthanide and Pt differed by up to a quarter, and small ones and their asymmetries by more.", "Any hyperfine field from the 4f moments of Ho is left out.", "The remaining notes are on the crystal's structure and ground state.", "Ho is calculated as trivalent, with its 4f electrons held in the core, so their moment and levels are left out. Its PAW file is pslibrary's, regenerated with an added f projector that was set by agreement with VASP."], "caution": "Some of these results are doubtful; see the notes after them.", "structure": {"cell": {"a": 4.148, "b": 5.338, "c": 8.211}, "sites": [["Ho", "4i", 0, 0, 0.2977], ["Ni", "4g", 0, 0.2665, 0], ["Al", "2b", 0, 0.5, 0.5]], "relaxed_in": "r²SCAN", "starting_structure": "a calculated one from the Materials Project"}, "values": {"sites": {"Ho": {"Vzz_1e21_V_per_m2": null}, "Ni": {"Vzz_1e21_V_per_m2": 5.05, "asymmetry": 0.06, "isotope": "61Ni", "quadrupole_coupling_size_MHz": 19.8, "highest_NQR_line_MHz": 9.89}, "Al": {"Vzz_1e21_V_per_m2": 2.03, "asymmetry": 0.61, "Vzz_axis": "along c", "isotope": "27Al", "quadrupole_coupling_size_MHz": 7.21, "highest_NQR_line_MHz": 2.04}}}, "ground_state": {"method": "r²SCAN", "program": "our DFT code", "energy_above_hull_meV_per_atom": 0, "magnetic_order_without_4f_moments": "none"}, "notes_on_the_results": {"notes": ["In 10²¹ V/m², Vzz comes out as +9.12 (asymmetry 0.40) at Ho. That isn't given as a value, since the 4f electrons are frozen as a round shell, which leaves out their own gradient.", "By Löwdin's projections, Al's p orbital along the axis of Vzz holds 0.87 electrons, and the two across it 0.90 each on average. These counts move charge from anions to cations, so they compare only between sites with like neighbours, and to about 0.03 electron. In our tests an imbalance of under 0.2 electron followed the gradient poorly.", "At Ni, a coarser mesh of k-points may change the gradient by up to a quarter, or by 0.04 × 10²¹ V/m² where it is small.", "The remaining notes are on the crystal's structure and ground state.", "Learned potentials relaxed some other structures of this formula and put them higher, and DFT didn't calculate them, so one may still be lower."]}, "run_times": {"this_property": ["Our DFT code, r²SCAN single point with electric field gradients (5 atoms, 4,608 k-points): 14 s on 16 vCPUs (AMD EPYC).", "Our DFT code, r²SCAN single point with electric field gradients (5 atoms, 2,025 k-points): 26 s on 4 vCPUs (AMD EPYC).", "Our DFT code, r²SCAN single point (5 atoms, 1,152 k-points): 25 s on 4 vCPUs (AMD EPYC).", "Together these used 7.1 vCPU-minutes."]}}